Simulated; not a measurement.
{"step": "MoBr4* + SiH3* → MoBr3* + SiH3Br*", "face": "Mo(110)", "about": "Part of a network of reactions for the thermal atomic layer deposition of Mo on itself. The slab was cut from the crystal at rev-vdW-DF2's lattice (a = 3.149 Å), and is 6.7 Å thick, with its lowest 50% of atoms held. In rev-vdW-DF2's tests of this slab with Cl, CO and an adatom, a finer k-mesh than the energies' moved an energy of adsorption by up to 0.03 eV (1.5%), a wider cell (where the site was the same) by 0.02 eV (0.8%), and more held layers by 0.02 eV (0.9%), where the percentages are of those energies' mean size. ", "method": "Plane-wave PAW DFT in our DFT code. rev-vdW-DF2 made the structures and vibrations, from starts that learned potentials proposed, and r²SCAN+rVV10, optB88-vdW and RPBE are single points on those structures. optB88-vdW is close kin to rev-vdW-DF2, so their agreement shows little, and RPBE has no dispersion, so it binds large fragments too weakly. A star marks what is adsorbed. Each fragment is alone in its cell on a clean face, where a film that grows is crowded and rough. Energies are electronic, with no zero-point energy unless they say so. The slab is Mo64, with its lowest 32 atoms held, in a cell of 1.12 nm² by 22.5 Å, with a dipole correction. Its k-mesh is 2×2 shifted for structures and 3×3 for energies, which are extrapolated from a Gaussian smearing of 0.2 eV. Each energy had a search for lower electronic states. rev-vdW-DF2's also tested for a magnet, and the other methods have spin only where it found one. Reactants and products are each at their lowest found, and apart, from runs that aren't among those timed here. For a metal complex that any cycle doses, a whole silane, H2, O2, O3 and N2O, that is only among the forms in which it lands from the gas.", "search": "The learned potential PET-MAD began 36 scans and 80 guesses with the bonds half made, and refined the lowest.", "known_errors": ["Against 9 binding energies of H, O and small molecules on Ru, Rh and Ir, derived from measurements, the mean absolute error was 0.33 eV (29% of the mean size) in rev-vdW-DF2, 0.49 (43%) in r²SCAN+rVV10, 0.33 (29%) in optB88-vdW and 0.29 (25%) in RPBE. In rev-vdW-DF2, all of them were too strong. RPBE's error is mostly that of NH₃ and two alkanes, which it binds too weakly or not at all. In rev-vdW-DF2, 7 differences between them of over 0.2 eV (0.61 on average) were 25% off, and 100% had the right sign. So rev-vdW-DF2 missed our pass mark (0.2 eV and 25%, with differences under 50% off and 85% right in sign). Trends between faces are barely tested. No measured case had a halogen, a precursor or a large ligand, or was on Mo or a compound.", "In all 26 whole reactions that were checked against tabulated enthalpies (of metal halides, carbonyls and RuO₄), all four methods put the way from the gaseous precursor to the film too far uphill, by a mean 1.6 to 1.9 eV a molecule (47% to 57% of the mean size). Their spread doesn't show this error, and how it's shared among the steps is unknown.", "A random 162 steps were searched again on PET-MAD alone, about three times as hard and from another seed. In rev-vdW-DF2 its top was over 0.1 eV lower (about 14% of a typical barrier) in 24, and that much higher in 11. Only 10 of the lower ones were converged saddles that lead to the products, and those were at most 0.5 eV lower.", "As a test of the program alone, VASP made r²SCAN+rVV10 single points on the same structures for 1099 steps of smaller fragments without spin. Its barriers differed from our DFT code's by a mean 0.004 eV (0.6% of their mean size), and by at most 0.03."], "outcome": "Its barrier is unknown, which doesn't show that the step is slow. The search with the potential found no path from these reactants to these products.", "notes": ["MoBr3* has no energy, as it relaxed to MoBr* + 2 Br*."], "run_times": ["a search for a fragment's poses with the learned potential PET-MAD (69 atoms): 486 s on 16 vCPUs (AMD EPYC).", "a search for a step's saddles with the learned potential PET-MAD (73 atoms): 1,167 s on 16 vCPUs (Intel Xeon)."]}